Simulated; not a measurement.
{"property": "local vibrational modes of a defect", "host": "bulk 2H-WS₂", "formula": "WS2", "defect": "C on a site of S paired with C on a site of S", "symbol": "C_S–C_S", "charge": "-1", "space_group_of_the_host": "P6_3/mmc", "series": ["Local modes of C on a site of S paired with another defect, in bulk 2H-WS₂", "Local modes of C_S–C_S in bulk 2H-WS₂, by charge", "Local modes of C_S–C_S(-1) across hosts"], "method": "Every value is calculated by DFT, and not measured, in the plane-wave PAW program VASP 6.6.1, and is in the meta-GGA r²SCAN unless it's under another method's name. The cell has 72 sites, on the measured lattice (Schutte et al., Journal of Solid State Chemistry, 1987, doi:10.1016/0022-4596(87)90057-0), with one mean-value k-point, a cutoff of 500 eV and the PAW files C_GW_new, S_GW and W_sv_GW. Its charge has a uniform background, and its forces no correction for that. Each run began with a rough one in PBEsol, from neutral atoms, whose mismatch in charge can set off a BRMIX warning there. The form and spin that it starts from were the lowest at this charge in HSE06, in a search of many sites, shapes and spins in our DFT code, on an earlier build, in which this charge is stable for some Fermi levels. That leaves out states whose carrier spreads into the host's bands. Such a search misses a lower form in about 4% of cases. r²SCAN relaxed that start, and moved each light atom (C#2 and C#1) by ±0.02 Å along three axes. The other force constants began as the perfect supercell's in r²SCAN, with guessed springs for new bonds. Those that a local mode needs were then calculated, by further moves along it, until at least 95% of it lay along calculated moves. That analysis is by our own code. To compare methods, the screened hybrid HSE06 and the GGAs PBEsol and RPBE were each set to relax the defect in that cell, and to move it there along the highest of those modes, up to three (only the highest of a degenerate set), allowing for a small change in their shape. All keep that one lattice. Each method's own would change its values. There is no dispersion term, spin–orbit coupling, temperature or zero-point expansion of the lattice.", "lab_check": "For modes of heavier atoms, r²SCAN passed a check against 45 measured lines in semiconductors, with none in an oxide. It found no mode for one. Its harmonic values of the rest were 2.0% off on average and 9% at worst, and its changes between defects in one host were 8% off, with the right sign in 269 of the 270 that were over 3%. HSE06 was about 2% off, and PBEsol and RPBE 3 to 4% too low. Over both H and heavier atoms, 45 isotope shifts were 4.6% off. Most of the measured lines were read in abstracts, reviews and tables, and no mode in a gap of the host's bands was among them.", "known_error": "In 95 defects in oxides, nitrides and other crystals with wide gaps, a cell of about twice this size changed local modes by 0.5% on average and 2.6% at most, but for one that relaxed otherwise. A 2×2×2 k-mesh changed those of about 120 defects by 0.2% on average and 3% at most. Harder PAW files at 950 eV changed 115 defects' modes by 0.5% on average and 7% at most. Moving every atom changed three defects' by at most 0.2%. A mode near a band's edge can count as local in one cell and not in another, and one can be missed if it's weakly localised, above all in a gap, or if it lies mostly on a displaced neighbour. Under 1,000 cm⁻¹ HSE06's values, which come from its forces, are now and then rough. ", "definitions": "A local mode here lies outside the perfect crystal's phonon bands (over 1% above their top, or in a gap and 2.5% clear of them), and has at least 30% of its kinetic energy on the light atoms and their neighbours. The defect's other atoms may have modes of their own, which are given apart, and only where they were calculated and lie over 2% above the bands. The point group is that of the atoms within about 3 Å of the defect, to 0.05 Å. Modes that it makes degenerate are given as one, at their mean, since the cell's shape and its k-points can split them, and can lower the point group too. Wavenumbers are harmonic unless they're called anharmonic, and are for each element's commonest isotope. Whether a mode shows in infrared absorption or Raman scattering isn't calculated. A light atom's force constants and own wavenumbers are with every other atom held, along its three principal axes, and aren't lines of a spectrum. Its quartiles are those of the wavenumbers among which its kinetic energy along that axis is shared once all atoms move. Inside the host's bands these are rough, since they rest mostly on the perfect crystal's force constants, and are no sharp lines. A small v is a vacancy.", "structure_in_r²SCAN": {"shape": "One C lies 0.69 Å from a 3-fold site of S, with 1 C at 1.75 Å and 3 W at 2.03 Å. One C lies 0.69 Å from a 3-fold site of S, with 1 C at 1.75 Å and 3 W at 2.03 Å. Those two atoms are 1.75 Å apart.", "point_group": "D3h", "atoms_Å": {"C#1": "0.000 0.000 0.000", "C#2": "0.000 -0.001 -1.749", "W#3": "1.588 -0.918 -0.875", "W#4": "-0.002 1.834 -0.874", "W#5": "-1.589 -0.918 -0.874"}, "largest_force_left_eV/Å": 0.008}, "electrons_in_r²SCAN": {"net_spin_μB": 1, "moments_in_the_atoms'_spheres_μB": {"C#1": 0.08, "C#2": 0.08}, "least_gap_within_one_spin_at_the_k_point_eV": 0.67, "energies_of_other_net_spins_above_it_unrelaxed_eV": {"3 μB": 1.68}}, "top_of_the_host's_phonon_bands_in_r²SCAN": "449 cm⁻¹, from the force constants of a perfect cell of 120 sites. Those lack the long-range field of the longest longitudinal optical waves, which may lie higher, or in a gap. Without that field a gap among the optical bands can also close, and a mode in it then isn't listed.", "local_modes": [{"r²SCAN_wavenumber_cm⁻¹": 724, "degeneracy": 2, "split_in_this_cell_into_cm⁻¹": [726, 723], "lies": "61% above the host's phonon bands", "motion": "It's shared by C#1 and C#2.", "shares_of_its_kinetic_energy": {"C#2": 0.48, "C#1": 0.46}, "isotopes_in_r²SCAN": [{"change": "¹³C in place of ¹²C at C#2 and C#1", "wavenumber_cm⁻¹": 697, "shift_cm⁻¹": -26.9}], "by_method_cm⁻¹": {"r²SCAN": 726, "HSE06": 730, "PBEsol": 710, "RPBE": 707}, "methods'_range_as_%_of_their_mean": 3.2}, {"r²SCAN_wavenumber_cm⁻¹": 690, "degeneracy": 2, "split_in_this_cell_into_cm⁻¹": [692, 688], "lies": "54% above the host's phonon bands", "motion": "It's shared by C#1 and C#2.", "shares_of_its_kinetic_energy": {"C#1": 0.5, "C#2": 0.49}, "isotopes_in_r²SCAN": [{"change": "¹³C in place of ¹²C at C#2 and C#1", "wavenumber_cm⁻¹": 663, "shift_cm⁻¹": -26.9}], "by_method_cm⁻¹": {"r²SCAN": 692, "HSE06": 700, "PBEsol": 680, "RPBE": 676}, "methods'_range_as_%_of_their_mean": 3.5}, {"r²SCAN_wavenumber_cm⁻¹": 686, "degeneracy": 1, "lies": "53% above the host's phonon bands", "motion": "It's shared by C#1 and C#2.", "shares_of_its_kinetic_energy": {"C#2": 0.48, "C#1": 0.48}, "moves_for_a_longest_of_1": {"C#1": "0.03 -0.01 1.00", "C#2": "-0.02 0.03 -1.00"}, "changes_of_bonds_with_those_moves": {"C#1–C#2": 2.0, "C#2–W#3": 0.5, "C#2–W#5": 0.47, "C#2–W#4": 0.44, "C#1–W#3": 0.44, "C#1–W#4": 0.48, "C#1–W#5": 0.49}, "direction_of_C#2's_move": "2° from the c axis", "isotopes_in_r²SCAN": [{"change": "¹³C in place of ¹²C at C#2 and C#1", "wavenumber_cm⁻¹": 660, "shift_cm⁻¹": -25.9}], "by_method_cm⁻¹": {"r²SCAN": 686, "HSE06": 707, "PBEsol": 683, "RPBE": 661}, "methods'_range_as_%_of_their_mean": 6.8}, {"r²SCAN_wavenumber_cm⁻¹": 509, "degeneracy": 1, "lies": "13% above the host's phonon bands", "motion": "It's shared by C#1 and C#2.", "shares_of_its_kinetic_energy": {"C#1": 0.43, "C#2": 0.43, "W#4": 0.03, "W#5": 0.03, "W#3": 0.03}, "moves_for_a_longest_of_1": {"C#1": "0.00 0.00 -1.00", "C#2": "0.00 0.00 -1.00", "W#3": "0.00 0.00 0.06", "W#4": "0.00 0.00 0.06", "W#5": "0.00 0.00 0.06"}, "changes_of_bonds_with_those_moves": {"C#2–W#3": 0.46, "C#2–W#5": 0.46, "C#2–W#4": 0.45, "C#1–W#3": -0.46, "C#1–W#4": -0.46, "C#1–W#5": -0.46}, "direction_of_C#1's_move": "0° from the c axis", "isotopes_in_r²SCAN": [{"change": "¹³C in place of ¹²C at C#2 and C#1", "wavenumber_cm⁻¹": 492, "shift_cm⁻¹": -17.0}]}, {"r²SCAN_wavenumber_cm⁻¹": 203, "degeneracy": 1, "lies": "in the gap between the host's phonon bands, from 190 to 299 cm⁻¹", "motion": "It's mostly a motion of other atoms, with under a tenth of its kinetic energy on C#2 and C#1.", "shares_of_its_kinetic_energy": {"W#3": 0.27, "W#5": 0.27, "W#4": 0.25}, "moves_for_a_longest_of_1": {"C#1": "0.00 0.01 0.92", "C#2": "-0.01 0.02 -0.92", "W#3": "-0.88 0.48 0.00", "W#4": "0.01 -0.96 0.00", "W#5": "0.88 0.46 0.00"}, "changes_of_bonds_with_those_moves": {"C#1–C#2": 1.84, "C#2–W#3": -0.49, "C#2–W#5": -0.49, "C#2–W#4": -0.48, "C#1–W#3": -0.5, "C#1–W#4": -0.48, "C#1–W#5": -0.49}, "isotopes_in_r²SCAN": [{"change": "¹³C in place of ¹²C at C#2 and C#1", "wavenumber_cm⁻¹": 202, "shift_cm⁻¹": -0.3}]}], "light_atoms_in_r²SCAN": [{"atom": "C#2", "neighbours_Å": {"C#1": 1.749, "W#3": 2.031, "W#5": 2.032, "W#4": 2.033}, "principal_axes": [{"axis": "-0.99 0.14 0.00", "force_constant_eV/Å²": 21.5, "own_wavenumber_cm⁻¹": 698, "quartiles_cm⁻¹": [690, 690, 730]}, {"axis": "0.14 0.99 0.00", "force_constant_eV/Å²": 21.2, "own_wavenumber_cm⁻¹": 694, "quartiles_cm⁻¹": [690, 690, 720]}, {"axis": "0.00 0.00 1.00", "force_constant_eV/Å²": 15.3, "own_wavenumber_cm⁻¹": 589, "quartiles_cm⁻¹": [510, 510, 690]}]}, {"atom": "C#1", "neighbours_Å": {"C#2": 1.749, "W#3": 2.032, "W#4": 2.032, "W#5": 2.033}, "principal_axes": [{"axis": "-0.97 0.24 0.00", "force_constant_eV/Å²": 21.4, "own_wavenumber_cm⁻¹": 697, "quartiles_cm⁻¹": [690, 690, 730]}, {"axis": "0.24 0.97 0.00", "force_constant_eV/Å²": 21.3, "own_wavenumber_cm⁻¹": 694, "quartiles_cm⁻¹": [690, 690, 720]}, {"axis": "0.00 0.00 1.00", "force_constant_eV/Å²": 15.3, "own_wavenumber_cm⁻¹": 588, "quartiles_cm⁻¹": [510, 510, 690]}]}], "bonds_by_method_Å": {"C#1–C#2": {"r²SCAN": 1.749, "HSE06": 1.729, "PBEsol": 1.733, "RPBE": 1.78}}, "host_crystal": {"primitive_cell_Å": ["3.1530 0.0000 0.0000", "-1.5765 2.7306 0.0000", "0.0000 0.0000 12.3230"], "supercell_matrices": {"72 sites": [[-2, 2, 0], [-4, -2, 0], [1, 0, 1]]}}, "run_times": ["r²SCAN relaxation, force constants and local modes, in VASP, in the small cell (72 atoms): 3,269 s on 32 vCPUs (Intel Xeon).", "HSE06 relaxation and displacements, in VASP, in the small cell (72 atoms): 7,437 s on 32 vCPUs (AMD EPYC).", "PBEsol relaxation and displacements, in VASP, in the small cell (72 atoms): 3,121 s on 16 vCPUs (AMD EPYC).", "RPBE relaxation and displacements, in VASP, in the small cell (72 atoms): 1,659 s on 16 vCPUs (AMD EPYC).", "r²SCAN single point at another spin, in VASP, in the small cell (72 atoms): 221 s on 16 vCPUs (AMD EPYC)."]}